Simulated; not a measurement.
{"formula": "Ag2ICl", "space_group": "I-42d", "property": "spin–orbit splittings at the band edges", "method": {"name": "r²SCAN with spin–orbit coupling", "program": "dft", "known_error": "In our tests on 11 semiconductors with no atom heavier than tellurium, r²SCAN's split-off energies were typically 5% under the measured ones (in Carrier and Wei, arXiv:cond-mat/0403409), while its gaps are usually too narrow, and its spin splittings have had only one test against measurement (Sakano et al., arXiv:1205.3005)."}, "notes": ["The bands, and so the gap, were made self-consistent with spin–orbit coupling, with no atom moved.", "The remaining notes are on the crystal's structure and ground state.", "r²SCAN+rVV10 puts Cu's and Ag's filled d levels too high, so such a compound's gap is typically 1 to 2 eV too narrow, and can close.", "With spin–orbit coupling a gap in r²SCAN+rVV10 is usually too narrow, so it needn't be nearer the real one than the gap without."], "values": {"r²SCAN_gap_without_the_coupling_eV": 1.7, "r²SCAN_gap_with_the_coupling_eV": 1.6, "valence_top_at": "Γ", "conduction_bottom_at": "Γ", "valence_split_off_energy_eV": 0.28, "valence_spin_splitting_meV": 0, "valence_spin_splitting_coefficient_α_eV_Å": 0.07, "conduction_spin_splitting_meV": 0, "conduction_spin_splitting_coefficient_α_eV_Å": "under 0.05"}, "structure": {"cell": {"a": 6.05, "c": 13.096}, "sites": [["Ag", "8d", 0.2828, 0.25, 0.125], ["I", "4a", 0, 0, 0], ["Cl", "4b", 0, 0, 0.5]], "relaxed_in": "r²SCAN+rVV10", "starting_structure": "a calculated one from the Open Quantum Materials Database"}, "ground_state": {"method": "r²SCAN+rVV10", "program": "dft", "energy_above_hull_meV_per_atom": 58, "magnetic_order": "none"}, "notes_on_the_results": {"notes": ["Without the coupling, the valence edge at Γ has three levels within 82 meV. With it, the second pair of levels there lies 29 meV lower than the first, and the third 300 meV lower. That fits one threefold level which the crystal field has split, with a split-off energy of 277 meV, though the levels' orbitals weren't examined.", "Without the coupling, the conduction edge isn't a threefold level that lies clear of the other bands, so it gets no split-off energy.", "Spins at the valence edge: the band's two branches lie within 1 meV of each other. Near Γ they part by 2αk, with a linear coefficient α of 0.07 eV Å across [0 0 1] and next to nothing along it. The two branches carry next to no spin.", "Spins at the conduction edge: the band's two branches lie within 1 meV of each other. Near Γ they have no splitting that is linear in k, or one with a coefficient under 0.05 eV Å. The fit gives about 0.015, which is too small to be resolved here."]}, "run_times": {"this_property": ["r²SCAN single point, 2 runs (8 atoms): 7 s (36 k-points) and 15 s (144 k-points) on 4 vCPUs (Intel Xeon).", "r²SCAN single point with band energies, 2 runs (8 atoms, 36 k-points): 8 s (bands at 3 k-points) and 17 s (bands at 39 k-points) on 4 vCPUs (Intel Xeon).", "r²SCAN+SOC single point with band energies (8 atoms, 36 k-points, with a search for the band edges over many further k-points): 52 s on 16 vCPUs (Intel Xeon).", "Together these used 17 vCPU-minutes."]}}